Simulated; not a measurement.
{"formula": "GaGeSb", "space_group": "R-3m", "property": "relaxed structure and formation energy", "method": {"name": "r²SCAN+rVV10", "program": "dft"}, "notes": ["A learned potential took the relaxation's first steps, and DFT finished it. No distortion of lower symmetry was looked for, except any that an order of spins or orbitals brings, so the crystal may be unstable against one.", "The values with spin–orbit coupling rest on a further run, with no atom moved. All the others leave it out.", "The hull is built from a list of measured and predicted phases of these elements, in the same method. Most of those were relaxed by a learned potential and then loosely by DFT, which in a few left the potential's cell as it was.", "The states at the Fermi level are averaged over about 0.1 eV.", "Our list of phases has no other structure of this formula, so none was compared."], "structure": {"cell": {"a": 4.202, "c": 31.286}, "sites": [["Ga", "6c", 0, 0, 0.039], ["Ge", "6c", 0, 0, 0.1785], ["Sb", "6c", 0, 0, 0.2632]], "relaxed_in": "r²SCAN+rVV10", "before_relaxation": {"source": "a calculated one from the Alexandria database", "space_group": "R-3m", "cell": {"a": 4.277, "c": 31.789}, "sites": [["Ga", "6c", 0, 0, 0.039], ["Ge", "6c", 0, 0, 0.1784], ["Sb", "6c", 0, 0, 0.2631]]}}, "values": {"formation_energy_eV_per_atom": -0.044, "energy_above_hull_meV_per_atom": 94, "cohesive_energy_eV_per_atom": 3.34, "band_gap_eV": 0.0, "states_at_fermi_level_per_eV_per_atom": 0.06, "unenhanced_sommerfeld_coefficient_mJ_per_K2_per_mol_of_atoms": 0.14, "density_g_per_cm3": 5.5, "volume_Å3_per_atom": 26.58, "magnetic_order": "none", "formation_energy_with_spin_orbit_eV_per_atom": -0.044, "band_gap_with_spin_orbit_eV": 0.0, "states_at_fermi_level_with_spin_orbit_per_eV_per_atom": 0.05, "dimensions_of_bonding": 3, "is_polar": false, "nearest_neighbours_Å": {"Ga–Ga": 2.44, "Ge–Ge": 2.54, "Ga–Sb": 2.61}, "neighbours": {"Ga": "1 Ga at 2.44 Å and 3 Sb at 2.61 Å", "Ge": "3 Ge at 2.54 Å and 1 Sb at 2.65 Å", "Sb": "3 Ga at 2.61 Å and 1 Ge at 2.65 Å"}, "lowest_mixture_of_other_formulas": [{"formula": "GaSb", "space_group": "F-43m", "share_of_atoms": 0.667, "formation_energy_eV_per_atom": -0.206, "structure_is_from": "the Materials Project"}, {"formula": "Ge", "share_of_atoms": 0.333}], "energy_above_that_mixture_meV_per_atom": 94}, "notes_on_the_results": {"notes": ["The formation energy is relative to α-Ga, diamond Ge and rhombohedral Sb.", "No moments survive from a start with parallel spins.", "It has no gap, as the valence and conduction bands overlap, by at least 0.36 eV.", "With spin–orbit coupling it has no gap, as the valence and conduction bands overlap by at least 0.25 eV. Without it there is none, as they overlap by at least 0.36 eV. The two overlaps come from different k-points, so a change in them needn't all be the coupling's."], "on_the_method": {"known_error": "On compounds with a large volume per atom in our tests, it missed measured formation enthalpies by 0.06 eV per atom and volumes by 1.7% on average. Its competing phases and elements may have used any of our builds. Put on one zero, their energies agreed within 0.13 meV per atom in nine of ten, but about one magnetic run in fifty ended in another state."}}, "run_times": {"relaxation_and_ground_state": ["The learned potential PET-MAD, first guess at the structure, which DFT may not use (6 atoms): 10 s on 4 vCPUs (AMD EPYC).", "r²SCAN+rVV10 single point, 4 runs (6 atoms): from 7 s (338 k-points, light settings) to 12 s (338 k-points, spin-polarised, light settings) on 4 vCPUs (AMD EPYC), summing to 39 s.", "r²SCAN+rVV10 relaxation (6 atoms, 338 k-points, 6 steps): 11 s on 16 vCPUs (AMD EPYC).", "r²SCAN+rVV10 single point with band energies, 2 runs (6 atoms, 392 k-points): 8 s (bands at 180 k-points) and 12 s (bands at 540 k-points) on 16 vCPUs (AMD EPYC).", "r²SCAN+rVV10 single point with band energies, 2 runs (6 atoms, 392 k-points): 11 s (bands at 24 k-points) and 11 s (bands at 25 k-points) on 4 vCPUs (AMD EPYC).", "r²SCAN+rVV10 single point with density of states (6 atoms, 121 k-points, 968-point k-mesh for the density of states): 13 s on 4 vCPUs (AMD EPYC).", "r²SCAN+rVV10+SOC single point with density of states (6 atoms, 121 k-points, 968-point k-mesh for the density of states): 14 s on 16 vCPUs (AMD EPYC).", "r²SCAN+rVV10+SOC single point with band energies (6 atoms, 121 k-points, bands at 9 k-points): 6 s on 16 vCPUs (AMD EPYC).", "Together these used 19 vCPU-minutes."]}}